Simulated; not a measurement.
{"formula": "GaAlAs2", "space_group": "R3m", "property": "point defect", "of": {"defect": "O on As's site", "site": ["As", "3a", 0, 0, 0.125]}, "method": {"name": "HSE06 supercell at one k-point, with the atoms held where r²SCAN left them after a search in PBEsol, and corrected for its size", "program": "VASP 6.6.1, with our DFT code for the band gap and the permittivities, and pydefect 0.10.1 for the correction", "known_error": "Twenty donors' levels were 0.13 eV from measured ones on average, but the eight deeper than 0.1 eV were 0.3 off and the worst 1.2."}, "notes": ["Only the nearest neighbours are listed, so longer bonds may be left out.", "The remaining notes are on the crystal's structure and ground state.", "The gap in r²SCAN is typically 20 to 30% too narrow, by our tests."], "values": {"host_band_gap_eV": 1.72, "stable_charges": [1, -1], "further_charges_may_be_stable": true, "transition_levels": [{"charges": "+1/-1", "above_valence_band_eV": 1.18, "below_conduction_band_eV": 0.53}]}, "structure": {"cell": {"a": 4.012, "c": 19.652}, "sites": [["Ga", "3a", 0, 0, 0], ["Al", "3a", 0, 0, 0.4995], ["As", "3a", 0, 0, 0.125], ["As", "3a", 0, 0, 0.6247]], "relaxed_in": "r²SCAN", "starting_structure": "a calculated one from the Materials Project"}, "ground_state": {"method": "r²SCAN", "program": "our DFT code", "energy_above_hull_meV_per_atom": 3, "magnetic_order": "none"}, "notes_on_the_results": {"notes": ["Charges from +1 to −1 were calculated, in a supercell of 48 atoms whose images lie 10.6 Å apart. There, at one mean-value k-point, away from Γ, VASP relaxed ten defect structures with PBEsol, and then, with r²SCAN, the best at each charge that the defect held. A relaxation stops, often at its first step in the second functional, once it is predicted to gain under 4 meV more in the first or 8 meV in the second, and that gain is counted. One that runs out of steps may have up to 50 meV left. The size correction (after Kumagai and Oba) uses a static permittivity of 11.7 to 11.8 by axis. Of two sites it is on the one that is lowest at a charge of +1, by 0.94 eV in PBEsol. Its other charges were started only there, and on another site its levels may differ.", "VASP then ran HSE06 on four of the defect's structures and on the perfect cell, with the atoms held. Those are the states that were stable in r²SCAN or might become so, and the hybrid hasn't tested any other charge. The valence-band top is the perfect cell's highest level, moved by r²SCAN's step from its k-point to the true top, and the gap of 1.7 eV is HSE06's by our DFT code.", "As the Fermi level rises through the gap, the defect's charge goes from +1 to −1. (+1/−1) lies 1.18 eV above the valence-band top and 0.53 eV below the conduction-band bottom. It takes more than one electron at once, but there the charge 0 lies 0.06 eV higher, so near that a negative U isn't shown.", "Counting from the valence-band top, the study from r²SCAN's energies, in the same gap, has (+1/−1) at 1.10 eV.", "At a charge of +1, it has 3 Al at 1.93 Å, where As had 3 Al at 2.45 Å and 1 Ga at 2.46 Å (of which 1 Ga is now 3.55 Å away), and lies 0.6 Å off the site. At a charge of −1, it has 3 Al at 1.85 to 2.00 Å, where As had 3 Al at 2.45 Å and 1 Ga at 2.46 Å (of which 1 Ga is now 3.02 Å away), and lies 0.9 Å off the site, and one Al atom has moved 0.8 Å towards the defect's site."]}, "run_times": {"this_property": ["Our DFT code, r²SCAN single point (4 atoms, 108 k-points): 4 s on 4 vCPUs (AMD EPYC).", "Our DFT code, HSE06 single point with band energies (4 atoms, 196 k-points, bands at 1 k-point): 27 s on 16 vCPUs (AMD EPYC).", "Our DFT code, r²SCAN single point with band energies (4 atoms, 196 k-points, bands at 4 k-points): 8 s on 4 vCPUs (AMD EPYC).", "Our DFT code, r²SCAN DFPT Γ-point phonons, permittivity and Born charges with their ground state (4 atoms, 256 k-points, 864-point k-mesh for the density and further k-points of its own for the field's response): 47 s on 4 vCPUs (AMD EPYC 9R45).", "pydefect, finite-size charge corrections, 14 runs: 2 to 3 s each on 4 vCPUs, summing to 31 s.", "Its runs, timed or not, include those on the perfect crystal, and the semilocal search for the defect's structures."]}}